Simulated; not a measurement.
{"formula": "K3CaCr2Cl9", "space_group": "P-3m1", "property": "orbital make-up of the electronic states", "method": {"name": "r²SCAN+U+rVV10 (U = 1 eV on Cr), with Löwdin's projections of the states", "program": "our DFT code", "known_error": "In our tests on eleven compounds of Cr to Ni, VASP's U, which acts on other orbitals than our DFT code's, gave the d states 1 to 9 points more of the valence edge, in one made the lowest empty state another band's, and moved the d states' centre up by up to 0.4 eV and the anion's p down by up to 0.6 in the five where those were compared, while another choice of orbitals often changes a share by 10 to 60% of itself."}, "notes": ["Our DFT code projects the states on free atoms' orbitals, made orthogonal by Löwdin's method, and our own script averages over energy, so counts and shares are approximate.", "A shell's centre is the mean energy of the middle 80% of its filled states, over all its element's atoms, and its marks are the means around their 10% and 90% points. Its count includes its share of the bonds, so a formally empty shell has one too.", "Energies are from the Fermi level, and states are counted down to −17 eV. A shell may have gaps between its marks, so its centre is a mean and needn't be a level. Weight in a distant band can pull a mark far out, and the centre too.", "The U lowers the filled states of the shell that it acts on and raises the empty ones, so these figures depend on its size.", "Densities of states are of both spins, and are converged to about 5%, except beside narrow peaks and in dips. Those at the Fermi level are averaged over about 0.1 eV, so beside a steep edge they take in its tail.", "The empty d shell of K isn't projected on, though those of Ca, Sr and Ba are. So the other atoms' figures take in part of that weight, and can read up to about a fifth higher than they would beside one of those three.", "The rest of the states lies in shells that aren't named, such as most elements' outer s, or in no orbital, as between the atoms. Most metals' empty p shells aren't projected on, so their neighbours' counts and shares take in part of that weight.", "The empty d shell of Ca is projected on for the shares, and not for the counts.", "The d shell of Ca is wide enough to take in part of the neighbours' states, so its weight at the Fermi level can be too high.", "The remaining notes are on the crystal's structure and ground state.", "r²SCAN+U+rVV10 can choose the wrong magnetic order, or give one to a crystal that really has none."], "caution": "The crystal's structure or ground state is in some doubt; see the notes after the results.", "structure": {"cell": {"a": 7.119, "c": 8.787}, "sites": [["K", "1a", 0, 0, 0], ["K", "2d", "1/3", "2/3", 0.3211], ["Ca", "1b", 0, 0, 0.5], ["Cr", "2d", "1/3", "2/3", 0.8438], ["Cl", "3e", 0.5, 0, 0], ["Cl", "6i", 0.1719, 0.8281, 0.6793]], "relaxed_in": "r²SCAN+U+rVV10 (U = 1 eV on Cr)", "starting_structure": "a calculated one from the Alexandria database"}, "values": {"filled_shells": {"K 3p": {"electrons_per_atom": 6.0, "centre_eV": -14.64, "lower_mark_eV": -14.7, "upper_mark_eV": -14.5}, "Cr 3d": {"electrons_per_atom": 4.6, "centre_eV": -2.62, "lower_mark_eV": -5.6, "upper_mark_eV": -0.5}, "Cl 3p": {"electrons_per_atom": 5.7, "centre_eV": -4.38, "lower_mark_eV": -5.7, "upper_mark_eV": -3.2}}, "states_at_the_fermi_level_per_eV_per_atom": 0.057, "mean_states_per_eV_per_atom_in_ranges_from_the_fermi_level": {"−1.5 to 0 eV": 0.089, "−0.3 to 0 eV": 0.13, "0 to 0.3 eV": 0.11, "0 to 1.5 eV": 0.089}, "shares_at_the_fermi_level_percent": {"Cr 3d": 71, "Cl 3p": 18, "Ca 3d": 1, "the rest": 9}, "states_at_the_fermi_level_per_eV_per_atom_of_its_element": {"Ca 3d": 0.011, "Cr 3d": 0.3, "Cl 3p": 0.017}}, "ground_state": {"method": "r²SCAN+U+rVV10", "program": "our DFT code", "energy_above_hull_meV_per_atom": 62, "magnetic_order": "ferromagnetic", "kind_of_order_is_decided_in_this_method": false}, "notes_on_the_results": {"notes": ["Within 1.5 eV of the Fermi level the density of states, per eV and atom and averaged over about 0.1 eV, is highest (0.43) at −0.45 eV. It stays above half of that from −0.53 to −0.28 eV. Within 1.5 eV of the Fermi level it is lowest (0.000) at the upper end of that range.", "The remaining notes are on the crystal's structure and ground state.", "The magnetic order is undecided, since the lowest states are too close to rank with confidence.", "The Cr ions lie on a symmetry axis and, by a rough count from the net moment, may have their d level partly filled, and no run started from a Jahn–Teller distortion that alternates from ion to ion. So r²SCAN+U+rVV10 could have missed a gap that needs such a distortion, or an order of the orbitals or charges.", "The electrons with a U may settle in several states, and this is the lowest that a search found in this cell.", "The crystal comes out as a metal with its U, which suits insulators: a U favours moments, and an order of charges or orbitals that would open a gap can be missed."]}, "run_times": {"this_property": ["Our DFT code, r²SCAN+U+rVV10 single point with density of states, 2 runs (15 atoms, 144 k-points, 968-point k-mesh for the density of states, spin-polarised): 82 to 83 s each on 16 vCPUs (Intel Xeon).", "Of these, the runs added for the analysis of the shells (methods run: r²SCAN+U+rVV10) used 22 vCPU-minutes.", "Of these, the runs added for the analysis of the Fermi level (methods run: r²SCAN+U+rVV10) used 22 vCPU-minutes.", "A calculation may also rest on runs that weren't added for it."]}}